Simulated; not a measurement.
{"fragment": "AlH3(N(CH3)3)", "formula": "AlC3H12N", "face": "NiAl(110)", "about": "Part of a network of reactions for the thermal atomic layer deposition of NiAl on itself. The slab was cut from the crystal at rev-vdW-DF2's lattice (a = 2.881 Å), and is 6.2 Å thick, with its lowest 50% of atoms held and Al and Ni outermost. In rev-vdW-DF2 it had the lowest surface energy of 8 endings of 5 low-index faces that aren't polar, each in its smallest cell, at chemical potentials midway between those of the film's equilibria with its two neighbouring solids. In rev-vdW-DF2's tests of this slab with Cl, CO and an adatom, a finer k-mesh than the energies' moved an energy of adsorption by up to 0.02 eV (1.2%), a wider cell (where the site was the same) by 0.01 eV (1.1%), and more held layers by 0.04 eV (2.9%), where the percentages are of those energies' mean size.", "method": "Plane-wave PAW DFT. rev-vdW-DF2 made the structures and vibrations, from starts that learned potentials proposed, and r²SCAN+rVV10, optB88-vdW and RPBE are single points on those structures. optB88-vdW is close kin to rev-vdW-DF2, so their agreement shows little, and RPBE has no dispersion, so it binds large fragments too weakly. A star marks what is adsorbed. Each fragment is alone in its cell on a clean face, where a film that grows is crowded and rough. Energies are electronic, with no zero-point energy unless they say so. The slab is Al32Ni32, with its lowest 32 atoms held, in a cell of 0.94 nm² by 25 Å, with a dipole correction. Its k-mesh is 2×2 shifted for structures and 3×3 for energies, which are extrapolated from a Gaussian smearing of 0.2 eV. Each energy had a search for lower electronic states. rev-vdW-DF2's also tested for a magnet, and the other methods have spin only where it found one. Free molecules and solids were relaxed in rev-vdW-DF2 too, in cells and meshes of their own, and each method has one cutoff for them and the slab. Atoms count as bonded within 1.22 times the sum of their covalent radii plus 0.1 Å, and hollows of different stacking aren't told apart. Wavenumbers are with the slab held still, so by the reduced mass the stretch of a bond to one of its atoms is too low, by up to about half where that atom is much the lighter.", "search": "The learned potential PET-MAD relaxed 112 starts, which were made by bringing the free molecule down onto the face, and as that could put its centre on the slab, 72 more that were docked. It then tried 96 changes to the lowest. Another learned potential relaxed 144 more starts. DFT relaxed 4 of the proposed structures.", "known_errors": ["Against 9 binding energies of H, O and small molecules on Ru, Rh and Ir, derived from measurements, the mean absolute error was 0.33 eV (29% of the mean size) in rev-vdW-DF2, 0.49 (43%) in r²SCAN+rVV10, 0.33 (29%) in optB88-vdW and 0.29 (25%) in RPBE. In rev-vdW-DF2, all of them were too strong. RPBE's error is mostly that of NH₃ and two alkanes, which it binds too weakly or not at all. In rev-vdW-DF2, 7 differences between them of over 0.2 eV (0.61 on average) were 25% off, and 100% had the right sign. So rev-vdW-DF2 missed our pass mark (0.2 eV and 25%, with differences under 50% off and 85% right in sign). Trends between faces are barely tested. No measured case had a halogen, a precursor or a large ligand, or was on Mo or a compound.", "In all 26 whole reactions that were checked against tabulated enthalpies (of metal halides, carbonyls and RuO₄), all four methods put the way from the gaseous precursor to the film too far uphill, by a mean 1.6 to 1.9 eV a molecule (47% to 57% of the mean size). Their spread doesn't show this error, and how it's shared among the steps is unknown.", "A random 75 early fragments were searched again, about three times as hard and from another seed. In rev-vdW-DF2 that found a state over 0.1 eV lower (3% of a mean formation energy) in 6 of them, by at most 0.8 eV. The larger ones among them had had about 50 to 65 starts on PET-MAD, where later ones have 112."], "first_starts_that_became_something_else_on_PET-MAD": {"AlH2(N(CH3)3)* + H*": 5}, "adsorption_energy_eV": {"reaction": "AlH3(N(CH3)3)(g) → AlH3(N(CH3)3)*", "rev-vdW-DF2": -1.94, "r²SCAN+rVV10": -2.34, "optB88-vdW": -1.83, "RPBE": -1.05, "range": "1.29 eV, 72% of their mean size (0.51 eV without RPBE)", "signs": "agree"}, "formation_energy_eV": {"reaction": "Al(solid) + 3 CH4(g) + NH3(g) → AlH3(N(CH3)3)* + 1.5 H2(g)", "rev-vdW-DF2": 0.66, "r²SCAN+rVV10": 0.59, "optB88-vdW": 0.56, "RPBE": 2.32, "range": "1.76 eV, 170% of their mean size (0.10 eV without RPBE)", "signs": "agree"}, "desorption": {"about": "Whole, by detailed balance with an ideal gas, assuming that every collision sticks with no barrier, on 15 sites a nm². It may react sooner. The adsorbate's atoms vibrate harmonically on a rigid slab, with imaginary modes and those under 50 cm⁻¹ raised to that, which understates the entropy of what is loosely bound.", "°C": [200, 300, 400], "rev-vdW-DF2_zero_point_change_on_adsorbing_eV": 0.03, "free_energy_of_adsorption_at_10_Pa_eV": {"rev-vdW-DF2": [-0.64, -0.38, -0.12], "r²SCAN+rVV10": [-1.04, -0.78, -0.52], "optB88-vdW": [-0.53, -0.27, -0.01], "RPBE": [0.25, 0.51, 0.77]}, "log10_rate_constant_per_s": {"rev-vdW-DF2": [-2.9, 0.6, 3.0], "r²SCAN+rVV10": [-7.1, -2.9, 0.0], "optB88-vdW": [-1.7, 1.6, 3.8], "RPBE": [6.6, 8.4, 9.6], "range": [13.7, 11.3, 9.6], "range_without_RPBE": [5.4, 4.5, 3.8]}}, "in_rev-vdW-DF2": {"bonded": "Al to 2 Al and 2 Ni; H to 1 Ni (×2)", "bonds_to_the_slab_Å": {"Al1–Ni(s)": [2.43, 2.43], "Al1–Al(s)": [2.85, 3.11], "H16–Ni(s)": [1.56], "H17–Ni(s)": [1.56]}, "own_bonds_Å": {"Al1–N6": 2.1, "C2–N6": 1.49, "N6–C7": 1.48, "N6–C11": 1.49, "Al1–H15": 1.61, "Al1–H16": 1.84, "Al1–H17": 1.84}, "bader_charge_e": 0.38, "bader_charges_e": {"Al1": 2.11, "C2": 0.28, "N6": -1.12, "C7": 0.27, "C11": 0.28}, "work_function_eV": {"clean": 4.89, "with_it": 3.17}, "d_band_centre_of_the_bonded_atoms_when_clean_eV": -1.53, "largest_move_of_a_slab_atom_Å": 0.25, "wavenumbers_cm-1": "47 52 54 122 150 156 245 255 261 294 316 325 327 335 414 419 493 565 653 803 906 914 978 981 1031 1082 1083 1212 1219 1229 1386 1388 1422 1424 1430 1438 1451 1453 1463 1593 1598 1777 2906 2923 2927 2988 3010 3012 3019 3043 3044", "poses_and_their_eV_above_it_on_the_structures_mesh": [["Al to 2 Al and 2 Ni; H to 1 Ni (×2)", 0.0], ["Al to 2 Al and 2 Ni; H to 1 Ni (×2)", 0.03]], "structure_Å": "Al1 0.00 0.00 2.01; C2 0.16 -1.59 4.41; H3 -0.16 -2.47 3.82; H4 -0.72 -0.98 4.65; H5 0.65 -1.93 5.34; N6 1.11 -0.78 3.60; C7 2.29 -1.62 3.26; H8 2.78 -1.97 4.18; H9 1.97 -2.49 2.67; H10 3.00 -1.03 2.66; C11 1.56 0.38 4.40; H12 2.28 0.97 3.81; H13 0.70 1.01 4.65; H14 2.05 0.04 5.33; H15 -1.05 0.74 2.98; H16 1.31 1.23 1.58; H17 -0.72 -1.64 1.58; Al(s) -1.59 1.12 -0.08; Al(s) 1.85 -1.31 -0.11; Ni(s) 1.00 1.06 0.06; Ni(s) -0.66 -1.30 0.06"}, "run_times": ["a search for a fragment's poses with the learned potential PET-MAD (81 atoms): 918 s on 16 vCPUs (AMD EPYC).", "relaxations with a learned potential, and not DFT (81 atoms): 38 s on one shared H100.", "rev-vdW-DF2 relaxation of a slab, 5 runs (64 to 81 atoms): 23 to 277 s each on 16 vCPUs (AMD EPYC).", "rev-vdW-DF2 single point on a slab, with a search for lower electronic states, 3 runs (64 to 81 atoms): 12 to 166 s each on 16 vCPUs (AMD EPYC).", "r²SCAN+rVV10 single point on a slab, with a search for lower electronic states, 2 runs (64 to 81 atoms): 68 to 124 s each on 16 vCPUs (AMD EPYC).", "optB88-vdW single point on a slab, with a search for lower electronic states, 2 runs (64 to 81 atoms): 25 to 44 s each on 16 vCPUs (AMD EPYC).", "RPBE single point on a slab, with a search for lower electronic states, 2 runs (64 to 81 atoms): 17 to 37 s each on 16 vCPUs (AMD EPYC).", "rev-vdW-DF2 force constants of an adsorbate by finite differences in the DFT code, 3 runs (81 atoms): 362 to 497 s each on 16 vCPUs (AMD EPYC)."]}